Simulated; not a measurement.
{"formula": "CePdSb2", "space_group": "P4/nmm", "property": "magnetic ordering temperature, exchange couplings and magnons", "method": {"name": "r²SCAN linear response, with a classical Monte Carlo", "program": "The DFT code and UppASD 6.0.2"}, "notes": ["The spins are turned slightly, with all the electrons free to relax, and the energy is mapped on E = −Σ J e·e over pairs of unit vectors, so a positive J favours parallel spins.", "The response is on a k-mesh of 216 points, with 172 empty bands and a smearing of 0.1 eV.", "The Curie–Weiss temperature is much rougher than an ordering temperature, and can have the wrong sign where couplings compete.", "The remaining notes are on the crystal's structure and ground state.", "r²SCAN leaves the 4f electron of trivalent Ce at the Fermi level, which can make an insulator a metal. A partly filled 4f shell has several states in r²SCAN, and a calculation can end in one that is up to 0.1 eV per atom above the lowest.", "r²SCAN can give a metal moments that are too large, or that the real one lacks, and can choose the wrong order."], "caution": "Some of these results are doubtful; see the notes after them.", "structure": {"origin_choice": 2, "cell": {"a": 4.476, "c": 9.96}, "sites": [["Ce", "2c", 0.25, 0.25, 0.2474], ["Pd", "2a", 0.75, 0.25, 0], ["Sb", "2b", 0.75, 0.25, 0.5], ["Sb", "2c", 0.25, 0.25, 0.8483]], "relaxed_in": "r²SCAN", "starting_structure": "a calculated one from the Materials Project"}, "values": {"neel_temperature_K": null}, "ground_state": {"method": "r²SCAN", "program": "dft", "energy_above_hull_meV_per_atom": 0, "magnetic_order": "antiferromagnetic"}, "notes_on_the_results": {"notes": ["Because of the f moments of Ce, none of the figures below is given as a value.", "In this calculation it is a metal. Its spins are Ce 1.00 μB, with what they induce around them. Spin–orbit coupling is left out, and the functional describes the f moments of Ce badly, so what follows may be far from the truth.", "The chief couplings in meV, each with the first atom's number of such neighbours and how their spins lie: Ce–Ce −3.86 (2 at 4.48 Å, opposed), +0.60 (2 at 4.48 Å, parallel), +0.09 (4 at 5.86 Å, half opposed), −0.28 (4 at 5.94 Å, half opposed), +0.33 (4 at 6.33 Å, opposed), −1.74 (4 at 8.62 Å, half opposed), +0.43 (4 at 8.62 Å, half opposed), −0.61 (2 at 8.95 Å, parallel), +0.26 (2 at 8.95 Å, parallel). They are chosen by strength, number and nearness, and the strongest left out is Ce–Ce +0.20 (4 at 10.70 Å, half opposed).", "All of one atom's couplings add up to: Ce +6.63 meV. In such a sum each counts as positive where it favours this order. The model fades them out between 7 and 14 Å, and each sum is of the faded ones, though the chief couplings are given whole. Pairs that the crystal's symmetry relates have different couplings in this order, which no Heisenberg model on a rigid lattice would give. The couplings are therefore averaged, and then add up to: Ce −1.95 meV. In the model, parallel spins lie 4.3 meV per spin above this order, with the structure held.", "Cooled in UppASD, the model ends in a spiral or canted state, 4.7 meV per spin below this order. In that state the Ce–Ce pairs at 4.48 Å that are parallel in this order have a mean cosine of −0.77, and the Ce–Ce pairs at 8.62 Å that are parallel in this order have a mean cosine of −0.30. That is for the averaged couplings. With those that were calculated, a small turn lowers this order's energy markedly, so a canted state or another order may lie lower.", "In a classical Monte Carlo (UppASD) the cooled state orders at 11 K, against 28 K in mean field. That state isn't the collinear order that was calculated. Couplings from small turns may not hold so far from the calculated order, so they suggest only that turning some spins would lower it. In one direction its order has next to no stiffness, since its layers or chains are hardly coupled or since couplings cancel, and a lone layer or chain of such spins never quite orders. So the Monte Carlo's figure is only an estimate: the temperature at which the order spreads across the finite sample that was simulated, or across one of its layers. Whether and where the real crystal orders would depend on its anisotropy and on quantum fluctuations, which are left out. The Curie–Weiss temperature is −41 K."]}, "run_times": {"this_property": ["r²SCAN single point (16 atoms, 40 k-points, spin-polarised, light settings): 95 s on 4 vCPUs (AMD EPYC).", "r²SCAN single point with exchange couplings (16 atoms, 216 k-points, spin-polarised): 28 min on 32 vCPUs (AMD EPYC).", "UppASD, classical Heisenberg Monte Carlo temperature scan with the model's ground state (4 spins and 236 couplings per cell, supercells of some thousands of spins): 2.4 min on 16 vCPUs (AMD EPYC).", "Together these used 16 vCPU-hours."]}}